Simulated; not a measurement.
{"formula": "Sn2SiS4", "space_group": "P2_1/c", "property": "surface energy and band edges", "of": {"face": "(1 1 0)", "termination": "Sn, with S at 0.16 Å beneath it as cut"}, "method": {"name": "r²SCAN+rVV10 on a slab, with HSE06 for the band edges that are marked so", "program": "dft", "known_error": "In our tests on ten faces, ionisation energies were on average 0.4 eV off in HSE06 and 0.8 in r²SCAN, and up to 1.1 and 1.7 too low (MgO), and seven faces' affinities 0.3 and 0.4 eV off on average, and up to 0.9 and 1.2; the surface energy is untested."}, "notes": ["Layers, chains or molecules can stay where the learned potential left them, with forces under the limit, so the outer atoms' moves are unsure.", "The cut breaks only long contacts, 6.4 Sn–S (3.08 to 3.33 Å) per nm², for the two new faces together.", "The slab is bare and stoichiometric. A learned potential (PET-OMat) chose its cut and starting positions, from which r²SCAN+rVV10 relaxed it, with its middle held. A reconstruction may have been missed.", "The values leave out spin–orbit coupling.", "The remaining notes are on the crystal's structure and ground state.", "The gap in r²SCAN+rVV10 is typically 20 to 30% too narrow, by our tests."], "caution": "Some of these results are doubtful; see the notes after them.", "values": {"surface_energy_J_per_m2": 0.21, "ionisation_energy_eV": 5.54, "electron_affinity_eV": 3.37, "ionisation_energy_hse06_eV": 5.73, "electron_affinity_hse06_eV": 3.15, "gap_at_face_eV": 2.17, "tensile_surface_stress_averaged_over_directions_N_per_m": 0.1, "outer_atoms_move_out_from_slab_middle_A": {"Sn": -0.17}}, "structure": {"cell": {"a": 8.238, "b": 8.309, "c": 11.225, "beta": 117.19}, "sites": [["Sn", "4e", 0.0059, 0.2409, 0.3932], ["Sn", "4e", 0.4503, 0.1519, 0.6955], ["Si", "4e", 0.2946, 0.7152, 0.48], ["S", "4e", 0.0652, 0.6313, 0.9139], ["S", "4e", 0.2469, 0.5364, 0.599], ["S", "4e", 0.3037, 0.6199, 0.3058], ["S", "4e", 0.4516, 0.1792, 0.3961]], "relaxed_in": "r²SCAN+rVV10", "starting_structure": "a calculated one from the Materials Project", "slab": {"atoms": 84, "thickness_A": 16.5, "surface_cell": {"a": 11.22, "b": 11.7, "gamma": 108.8}}}, "ground_state": {"method": "r²SCAN+rVV10", "program": "dft", "energy_above_hull_meV_per_atom": 6, "magnetic_order": "none"}, "notes_on_the_results": {"notes": ["Those differ slightly, which adds to the error of any difference between the runs, and can by itself fail a check."]}, "run_times": {"this_property": ["The learned potential PET-OMat, first guess at the structure, which DFT may not use (28 atoms): 9 s on 4 vCPUs (AMD EPYC).", "The learned potential PET-OMat, screening and relaxations of candidate slabs, 3 runs (at most 128 atoms): from 2.2 min (1 face) to 7.2 min (13 faces) on 16 vCPUs (AMD EPYC), summing to 13 min.", "r²SCAN+rVV10 relaxation in a fixed cell, 6 runs (4 k-points, cell with vacuum): from 40 s (56 atoms, 6 steps) to 87 s (84 atoms, 6 steps) on 16 vCPUs (AMD EPYC), summing to 6.6 min.", "r²SCAN+rVV10 single point, 12 runs: from 11 s (28 atoms, 20 k-points) to 55 s (84 atoms, 4 k-points, cell with vacuum) on 16 vCPUs (AMD EPYC), summing to 5.2 min.", "r²SCAN+rVV10 single point with band energies, 4 runs: from 8 s (28 atoms, 18 k-points, bands at 1 k-point) to 2.2 min (84 atoms, 4 k-points, bands at 14 k-points, cell with vacuum) on 16 vCPUs (AMD EPYC), summing to 5.4 min.", "r²SCAN+rVV10 single point with band energies (28 atoms, 12 k-points, bands at 1 k-point): 15 s on 4 vCPUs (AMD EPYC).", "HSE06 single point with band energies (28 atoms, 18 k-points, bands at 3 k-points): 39 s on 32 vCPUs (AMD EPYC).", "HSE06 single point (56 atoms, 4 k-points, cell with vacuum): 38 min on 32 vCPUs (AMD EPYC).", "HSE06 single point (56 atoms, 4 k-points, cell with vacuum): 23 min on 16 vCPUs (AMD EPYC).", "HSE06 single point (56 atoms, 4 k-points, cell with vacuum): 2.1 min on 16 vCPUs (AMD EPYC).", "Together these used 35 vCPU-hours.", "These runs were for 3 cuts of its faces together."]}}